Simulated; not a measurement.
{"formula": "BaLa2Te4", "space_group": "Cmcm", "property": "effective masses", "method": {"name": "r²SCAN+rVV10 without spin–orbit coupling or phonons, as the bare bands' conductivity masses, averaged over each edge's carriers at 300 K", "program": "The DFT code and BoltzTraP2 26.3.1", "known_error": "In our tests against HSE06 with spin–orbit coupling, r²SCAN's mean masses were 8% off for the electrons of 12 semiconductors and 13% off for the holes of nine, which were mostly too light."}, "notes": ["A carrier's mass is the harmonic mean over directions.", "The distance to the next band is the least at one k-point, among the states within 0.1 eV of the edge.", "Spin–orbit coupling on its heavy atoms can change the masses markedly.", "Coordinates of k are in the reciprocal axes of the conventional cell.", "The remaining notes are on the crystal's structure and ground state.", "Without spin–orbit coupling, a narrow gap in r²SCAN+rVV10 of a compound of Sb, Te, Hg or Tl can be too wide as well as too narrow.", "With spin–orbit coupling a gap in r²SCAN+rVV10 is usually too narrow, so it needn't be nearer the real one than the gap without."], "values": {"electron_mass_mₑ": 0.55, "electron_masses_by_direction_mₑ": {"along a": 0.31, "along b": 0.7, "along c": 1.3}, "electron_density_of_states_mass_mₑ": 0.64, "effective_density_of_conduction_states_at_300_K_per_cm3": 1.3e+19, "conduction_bottom_at": "zone-boundary point k = (0, 1, 0)", "distance_to_the_next_conduction_band_eV": 0.03, "hole_mass_mₑ": 1.0, "hole_masses_by_direction_mₑ": {"along c": 0.46, "along b": 2.3, "along a": 3.1}, "hole_density_of_states_mass_mₑ": 1.5, "effective_density_of_valence_states_at_300_K_per_cm3": 4.6e+19, "valence_top_at": "Γ", "distance_to_the_next_valence_band_eV": 0.02}, "structure": {"cell": {"a": 4.644, "b": 15.161, "c": 15.645}, "sites": [["Ba", "4c", 0, 0.1117, 0.25], ["La", "8f", 0, 0.3654, 0.0671], ["Te", "4a", 0, 0, 0], ["Te", "4c", 0, 0.4468, 0.25], ["Te", "8f", 0, 0.2707, 0.6182]], "relaxed_in": "r²SCAN+rVV10", "starting_structure": "a calculated one from the Alexandria database"}, "ground_state": {"method": "r²SCAN+rVV10", "program": "dft", "energy_above_hull_meV_per_atom": 46, "magnetic_order": "none"}, "notes_on_the_results": {"notes": ["The remaining notes are on the crystal's structure and ground state.", "The crystal lies 46 meV per atom above another structure of this formula, one built by analogy in space group I-42d."]}, "run_times": {"this_property": ["r²SCAN+rVV10 single point with band energies, 6 runs (14 atoms, 24 k-points): from 11 s (bands at 28 k-points) to 62 s (bands at 320 k-points) on 16 vCPUs (AMD EPYC), summing to 3.7 min.", "BoltzTraP2, band interpolation and Boltzmann transport (14 atoms, 7 bands, 623 irreducible k-points): 13 s on 4 vCPUs (AMD EPYC).", "Together these used 60 vCPU-minutes."]}}